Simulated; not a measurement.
{"formula": "C14H8CuF4O5", "space_group": "P-1", "property": "electric field gradients and quadrupole couplings", "method": {"name": "r²SCAN+rVV10", "program": "dft", "known_error": "In our tests on 74 crystals, none a known magnet or with a U, 83 quadrupole couplings lay typically 10% from the measured ones, but small ones can be far off, and in four salts with nearly degenerate d orbitals Fe's Mössbauer splittings were mostly 1.6 to 3 times too large."}, "notes": ["The gradients are for atoms at rest. Vzz is the tensor's principal value of largest size. A coupling is the size of eQVzz/h, for the isotope's tabulated quadrupole moment Q (Stone, IAEA, INDC(NDS)-0833, 2021). A site's number counts its element's sites in the structure's order.", "The gradients are those of the magnetic state, whose order, uneven filling of the orbitals or slight distortion can give a site a gradient or an asymmetry that the structure's symmetry forbids. Where it makes a site's atoms differ, the largest is given. An NQR line leaves out the hyperfine field of that order, which would split it.", "Our tests had no ²H. Where water or a CH₃, NH₃ or NH₄ group turns, a measured coupling is an average, and can be far smaller.", "The remaining notes are on the crystal's structure and ground state.", "r²SCAN binds monovalent Cu in oxides too weakly against divalent Cu and the metal, by about 0.1 eV for each Cu atom in our test against measurement. So it makes Cu₂O unstable against CuO and Cu, though the real one is stable.", "Without a U, the gap in r²SCAN+rVV10 of a compound with moments on an open d shell can be several times too narrow.", "r²SCAN+rVV10 can choose the wrong magnetic order, or give one to a crystal that really has none."], "caution": "Some of these results are doubtful; see the notes after them.", "values": {"sites": {"Cu": {"Vzz_1e21_V_per_m2": -15.9, "asymmetry": 0.01, "Vzz_axis": "towards a neighbouring O", "isotope": "63Cu", "quadrupole_coupling_size_MHz": 84.7, "highest_NQR_line_MHz": 42.4}, "H1": {"Vzz_1e21_V_per_m2": 2.94, "asymmetry": 0.07, "isotope": "2H", "quadrupole_coupling_size_MHz": 0.203, "highest_NQR_line_MHz": 0.156}, "H2": {"Vzz_1e21_V_per_m2": 2.86, "asymmetry": 0.06, "isotope": "2H", "quadrupole_coupling_size_MHz": 0.198, "highest_NQR_line_MHz": 0.151}, "H3": {"Vzz_1e21_V_per_m2": 2.9, "asymmetry": 0.07, "isotope": "2H", "quadrupole_coupling_size_MHz": 0.2, "highest_NQR_line_MHz": 0.154}, "H4": {"Vzz_1e21_V_per_m2": 2.95, "asymmetry": 0.06, "isotope": "2H", "quadrupole_coupling_size_MHz": 0.204, "highest_NQR_line_MHz": 0.156}, "H5": {"Vzz_1e21_V_per_m2": 4.19, "asymmetry": 0.11, "isotope": "2H", "quadrupole_coupling_size_MHz": 0.29, "highest_NQR_line_MHz": 0.225}, "H6": {"Vzz_1e21_V_per_m2": 2.88, "asymmetry": 0.05, "isotope": "2H", "quadrupole_coupling_size_MHz": 0.199, "highest_NQR_line_MHz": 0.152}, "H7": {"Vzz_1e21_V_per_m2": 2.92, "asymmetry": 0.07, "isotope": "2H", "quadrupole_coupling_size_MHz": 0.202, "highest_NQR_line_MHz": 0.155}, "H8": {"Vzz_1e21_V_per_m2": 3.71, "asymmetry": 0.13, "isotope": "2H", "quadrupole_coupling_size_MHz": 0.256, "highest_NQR_line_MHz": 0.201}, "C1": {"Vzz_1e21_V_per_m2": 1.97, "asymmetry": 0.33}, "C2": {"Vzz_1e21_V_per_m2": -4.14, "asymmetry": 0.79}, "C3": {"Vzz_1e21_V_per_m2": 3.3, "asymmetry": 0.34}, "C4": {"Vzz_1e21_V_per_m2": -0.77, "asymmetry": 0.86}, "C5": {"Vzz_1e21_V_per_m2": 3.33, "asymmetry": 0.02}, "C6": {"Vzz_1e21_V_per_m2": 3.49, "asymmetry": 0.36}, "C7": {"Vzz_1e21_V_per_m2": -4.07, "asymmetry": 0.88}, "C8": {"Vzz_1e21_V_per_m2": -0.88, "asymmetry": 0.51}, "C9": {"Vzz_1e21_V_per_m2": -4.34, "asymmetry": 0.93}, "C10": {"Vzz_1e21_V_per_m2": 2.15, "asymmetry": 0.3}, "C11": {"Vzz_1e21_V_per_m2": 2.1, "asymmetry": 0.28}, "C12": {"Vzz_1e21_V_per_m2": 4.07, "asymmetry": 0.99}, "C13": {"Vzz_1e21_V_per_m2": 3.15, "asymmetry": 0.06}, "C14": {"Vzz_1e21_V_per_m2": 1.89, "asymmetry": 0.31}, "O1": {"Vzz_1e21_V_per_m2": -10.2, "asymmetry": 0.91, "isotope": "17O", "quadrupole_coupling_size_MHz": 6.33, "highest_NQR_line_MHz": 1.7}, "O2": {"Vzz_1e21_V_per_m2": 10.1, "asymmetry": 0.93, "isotope": "17O", "quadrupole_coupling_size_MHz": 6.28, "highest_NQR_line_MHz": 1.68}, "O3": {"Vzz_1e21_V_per_m2": 10.6, "asymmetry": 0.82, "isotope": "17O", "quadrupole_coupling_size_MHz": 6.54, "highest_NQR_line_MHz": 1.78}, "O4": {"Vzz_1e21_V_per_m2": 10.0, "asymmetry": 0.82, "isotope": "17O", "quadrupole_coupling_size_MHz": 6.2, "highest_NQR_line_MHz": 1.69}, "O5": {"Vzz_1e21_V_per_m2": -15.2, "asymmetry": 0.7, "isotope": "17O", "quadrupole_coupling_size_MHz": 9.41, "highest_NQR_line_MHz": 2.62}, "F1": {"Vzz_1e21_V_per_m2": 27.6, "asymmetry": 0.16}, "F2": {"Vzz_1e21_V_per_m2": 27.9, "asymmetry": 0.2}, "F3": {"Vzz_1e21_V_per_m2": 27.6, "asymmetry": 0.14}, "F4": {"Vzz_1e21_V_per_m2": 27.5, "asymmetry": 0.19}}}, "structure": {"cell": {"a": 7.239, "b": 9.514, "c": 9.935, "alpha": 84.28, "beta": 83.71, "gamma": 87.06}, "sites": [["Cu", "2i", 0.154, 0.4485, 0.0345], ["H", "2i", 0.1074, 0.9382, 0.6056], ["H", "2i", 0.2025, 0.1704, 0.355], ["H", "2i", 0.3019, 0.4876, 0.3099], ["H", "2i", 0.4467, 0.0761, 0.1859], ["H", "2i", 0.485, 0.301, 0.0315], ["H", "2i", 0.4915, 0.7026, 0.2602], ["H", "2i", 0.4776, 0.1426, 0.5558], ["H", "2i", 0.4856, 0.5803, 0.8808], ["C", "2i", 0.0004, 0.9744, 0.6803], ["C", "2i", 0.0365, 0.0819, 0.7564], ["C", "2i", 0.0645, 0.7326, 0.0827], ["C", "2i", 0.0972, 0.8609, 0.1499], ["C", "2i", 0.1738, 0.0836, 0.2986], ["C", "2i", 0.1587, 0.5686, 0.7634], ["C", "2i", 0.2353, 0.5242, 0.5179], ["C", "2i", 0.2484, 0.6079, 0.6229], ["C", "2i", 0.2695, 0.9225, 0.1345], ["C", "2i", 0.3106, 0.0327, 0.2044], ["C", "2i", 0.3189, 0.5563, 0.3876], ["C", "2i", 0.3547, 0.7262, 0.5917], ["C", "2i", 0.4221, 0.6771, 0.3612], ["C", "2i", 0.4411, 0.7638, 0.4633], ["O", "2i", 0.0126, 0.405, 0.2138], ["O", "2i", 0.0875, 0.2736, 0.9666], ["O", "2i", 0.1937, 0.6376, 0.0844], ["O", "2i", 0.2644, 0.5101, 0.848], ["O", "2i", 0.4183, 0.363, 0.093], ["F", "2i", 0.1394, 0.4058, 0.5472], ["F", "2i", 0.2054, 0.137, 0.7351], ["F", "2i", 0.3728, 0.8073, 0.6932], ["F", "2i", 0.4047, 0.8723, 0.0447]], "relaxed_in": "r²SCAN+rVV10", "starting_structure": "a measured one from the Crystallography Open Database"}, "ground_state": {"method": "r²SCAN+rVV10", "program": "dft", "energy_above_hull_meV_per_atom": 263, "magnetic_order": "antiferromagnetic"}, "notes_on_the_results": {"notes": ["By Löwdin's projections, Cu's d orbitals hold 9.29 electrons, and dxy + dx²−y² − (dxz + dyz)/2 − dz² is −0.59, with z along the axis of Vzz. These counts move charge from anions to cations, so they compare only between sites with like neighbours, and to about 0.03 electron. A positive imbalance makes Vzz more positive, but uneven p orbitals, which aren't counted, often outweigh it.", "Where the asymmetry is near 1, Vzz's sign and axis say little.", "The remaining notes are on the crystal's structure and ground state.", "Its volume ends 6% smaller than in the measured structure from which it began. The calculation leaves out thermal and zero-point expansion."]}, "run_times": {"this_property": ["r²SCAN+rVV10 single point with electric field gradients (64 atoms, 60 k-points, spin-polarised): 5.4 min on 16 vCPUs (Intel Xeon).", "r²SCAN+rVV10 single point (64 atoms, 60 k-points, spin-polarised): 6.4 min on 16 vCPUs (Intel Xeon).", "Together these used 3.1 vCPU-hours."]}}